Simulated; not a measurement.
{"formula": "CsBiHgTe3", "space_group": "Cmcm", "property": "band gap", "method": {"name": "HSE06, without phonons or spin–orbit coupling, but for the values that name the coupling", "program": "dft", "known_error": "In our tests on 56 compounds of Tl, Pb or Bi, HSE06 without spin–orbit coupling missed the measured gap by 0.5 eV on average, and was usually too wide."}, "notes": ["HSE06's band edges were sought on its k-mesh, at points where the ground state's bands lie at or near their edges, and where its own levels pointed to a narrower gap. So a place that symmetry doesn't fix is usually taken from those bands, and is only rough.", "The change that spin–orbit coupling makes to the gap is from HSE06 made self-consistent with it.", "The gap with the coupling is the one to compare with measurement.", "In our tests on 16 gaps under 4 eV, HSE06 with the coupling was 0.2 eV narrower than measured on average, and it can be 1 eV narrower in an ionic crystal.", "Coordinates of k are in the reciprocal axes of the conventional cell.", "The remaining notes are on the crystal's structure and ground state.", "The ground state's two gaps alone don't show whether spin–orbit coupling has inverted the bands."], "caution": "Some of these results are doubtful; see the notes after them.", "structure": {"cell": {"a": 4.577, "b": 16.435, "c": 11.883}, "sites": [["Cs", "4c", 0, 0.2509, 0.25], ["Bi", "4a", 0, 0, 0], ["Hg", "4c", 0, 0.5495, 0.25], ["Te", "4c", 0, 0.9383, 0.25], ["Te", "8f", 0, 0.3705, 0.5408]], "relaxed_in": "r²SCAN+rVV10", "starting_structure": "a calculated one, made by putting other elements into a structure from the Materials Project or the Crystallography Open Database and relaxing it with the learned potential PET-OMat"}, "values": {"band_gap_eV": 1.07, "gap_type": "indirect", "valence_top_at": "near k = (0.24, 0, 0.04)", "conduction_bottom_at": "zone-boundary point k = (0, 1, 0)", "least_direct_gap_eV": 1.16, "least_direct_gap_at": "Γ", "band_gap_with_spin_orbit_eV": 0.44, "least_direct_gap_with_spin_orbit_eV": 0.55}, "ground_state": {"method": "r²SCAN+rVV10", "program": "dft", "energy_above_hull_meV_per_atom": 0, "band_gap_eV": 0.77, "band_gap_with_spin_orbit_eV": 0.25, "magnetic_order": "none"}, "notes_on_the_results": {"notes": ["In so narrow a gap the coupling may have inverted the bands, which this calculation doesn't check."]}, "run_times": {"this_property": ["HSE06 single point with band energies (12 atoms, 48 k-points, bands at 2 k-points): 35 s on 32 vCPUs (AMD EPYC).", "HSE06 single point with band energies, 2 runs (12 atoms, bands at 5 k-points): 27 s (12 k-points) and 31 s (24 k-points) on 16 vCPUs (AMD EPYC).", "HSE06+SOC single point with band energies, 9 runs (12 atoms, 24 k-points): from 2.0 min (bands at 1 k-point) to 4.2 min (bands at 8 k-points) on 32 vCPUs, summing to 29 min.", "HSE06+SOC single point with band energies, 3 runs (12 atoms, 24 k-points): from 2.3 min (bands at 4 k-points) to 4.2 min (bands at 7 k-points) on 32 vCPUs, summing to 9.2 min.", "Together these used 21 vCPU-hours."]}}